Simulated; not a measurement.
{"formula": "BaCo4B4", "space_group": "P4_2/n", "property": "plasma frequency and Fermi velocity", "method": {"name": "r²SCAN", "program": "The DFT code and BoltzTraP2 26.3.1", "known_error": "In our tests on 28 metals, its plasma frequencies missed the measured ones by 13% in the median and were mostly too high, most of all in the magnets Fe and FeSn, at 1.7 and 2.6 times the measured."}, "notes": ["BoltzTraP2 interpolated the bands from 1032 irreducible k-points. The sums over the Fermi surface are at 300 K, without spin–orbit coupling. The plasma frequency is Drude's, unscreened. All electrons are taken to have one mean free path λ, which isn't calculated. Correlations that make electrons heavier are left out.", "These are the figures of the magnetic order that is given, and can change much with that order.", "The remaining notes are on the crystal's structure and ground state.", "r²SCAN puts the magnetic metals Cr, Fe and Co too low in energy beside many of their compounds, so one that has been made can seem unstable, most of all where that element is among its competing phases.", "r²SCAN can give a metal moments that are too large, or that the real one lacks, and can choose the wrong order."], "structure": {"origin_choice": 2, "cell": {"a": 7.3, "c": 3.735}, "sites": [["Ba", "2a", 0.25, 0.25, 0.25], ["Co", "8g", 0.1185, 0.6401, 0.1457], ["B", "8g", 0.0527, 0.9145, 0.1452]], "relaxed_in": "r²SCAN", "starting_structure": "a guess, made by putting other elements into a known structure and scaling its cell"}, "values": {"plasma_frequency_eV": 2.25, "rms_fermi_velocity_1e5_m_per_s": 2.48, "resistivity_times_mean_free_path_1e-16_ohm_m2": 26.4, "lowest_plasma_frequency_eV": 2.07, "highest_plasma_frequency_eV": 2.58, "resistivity_times_mean_free_path_along_best_axis_1e-16_ohm_m2": 18.9, "resistivity_times_mean_free_path_along_worst_axis_1e-16_ohm_m2": 32.8, "spin_polarisation_of_current_percent": 93}, "ground_state": {"method": "r²SCAN", "program": "dft", "energy_above_hull_meV_per_atom": 159, "magnetic_order": "ferromagnetic"}, "notes_on_the_results": {"notes": ["The plasma frequency is 2.07 eV in the ab plane and 2.58 along c, with a root mean square of 2.25.", "The resistivity times λ is 32.8 × 10⁻¹⁶ Ω m² in the ab plane and 18.9 along c, with a harmonic mean of 26.4.", "The mean plasma frequency is 2.22 eV for the majority spin and 0.41 eV for the minority spin, which add in squares. In these sums the two spins have 0.32 and 0.03 states per eV and atom, with root-mean-square velocities of 2.53 and 1.65 × 10⁵ m/s. With one relaxation time, the current's spin polarisation is 93%, in favour of the majority spin."]}, "run_times": {"this_property": ["r²SCAN single point with band energies, 9 runs (18 atoms, 512 k-points, spin-polarised): from 29 s (bands at 63 k-points) to 85 s (bands at 320 k-points) on 16 vCPUs, summing to 8.3 min.", "BoltzTraP2, band interpolation and Boltzmann transport, 4 runs (18 atoms): from 5 s (17 bands, 63 irreducible k-points) to 12 s (18 bands, 1,032 irreducible k-points) on 4 vCPUs, summing to 28 s.", "Together these used 2.2 vCPU-hours."]}}